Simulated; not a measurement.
{"formula": "Ba2CuAg", "space_group": "Pmc2_1", "property": "orbital make-up of the electronic states", "method": {"name": "r²SCAN, with Löwdin's projections of the states", "program": "our DFT code", "known_error": "In our tests on 61 crystals, our DFT code and VASP agreed within 0.05 eV on a centre and 1 point on a share nine times in ten, but another choice of orbitals often changes a share by 10 to 60% of itself, and typically moves a centre by 0.1 eV, or by 0.3 for an early metal's d and 0.7 for a metal's p."}, "notes": ["Our DFT code projects the states on free atoms' orbitals, made orthogonal by Löwdin's method, and our own script averages over energy, so counts and shares are approximate.", "A shell's centre is the mean energy of the middle 80% of its filled states, over all its element's atoms, and its marks are the means around their 10% and 90% points. Its count includes its share of the bonds, so a formally empty shell has one too.", "Energies are from the Fermi level, and states are counted down to −12 eV, or −17 for Ba 5p. A shell may have gaps between its marks, so its centre is a mean and needn't be a level. Weight in a distant band can pull a mark far out, and the centre too.", "Densities of states are of both spins, and are converged to about 5%, except beside narrow peaks and in dips. Those at the Fermi level are averaged over about 0.1 eV, so beside a steep edge they take in its tail.", "The rest of the states lies in shells that aren't named, such as most elements' outer s, or in no orbital, as between the atoms. Most metals' empty p shells aren't projected on, so their neighbours' counts and shares take in part of that weight.", "The empty d shell of Ba is projected on for the shares, and not for the counts.", "The d shell of Ba is wide enough to take in part of the neighbours' states, so its weight at the Fermi level can be too high.", "These states are calculated without spin–orbit coupling, which would split Ba 5p."], "structure": {"cell": {"a": 4.772, "b": 6.549, "c": 8.737}, "sites": [["Ba", "2a", 0, 0.1277, 0], ["Ba", "2b", 0.5, 0.3781, 0.3605], ["Cu", "2a", 0, 0.3435, 0.6493], ["Ag", "2b", 0.5, 0.1504, 0.708]], "relaxed_in": "r²SCAN", "starting_structure": "a calculated one from the Open Quantum Materials Database"}, "values": {"filled_shells": {"Ba 5p": {"electrons_per_atom": 6.0, "centre_eV": -14.4, "lower_mark_eV": -14.7, "upper_mark_eV": -14.2}, "Cu 3d": {"electrons_per_atom": 9.9, "centre_eV": -2.67, "lower_mark_eV": -2.9, "upper_mark_eV": -2.5}, "Ag 4d": {"electrons_per_atom": 9.9, "centre_eV": -5.09, "lower_mark_eV": -5.3, "upper_mark_eV": -4.8}}, "states_at_the_fermi_level_per_eV_per_atom": 0.62, "mean_states_per_eV_per_atom_in_ranges_from_the_fermi_level": {"−1.5 to 0 eV": 0.38, "−0.3 to 0 eV": 0.58, "0 to 0.3 eV": 0.72, "0 to 1.5 eV": 1.26}, "shares_at_the_fermi_level_percent": {"Ba 5d": 65, "Cu 3d": 2, "Ag 4d": 1, "the rest": 32}, "states_at_the_fermi_level_per_eV_per_atom_of_its_element": {"Ba 5d": 0.81, "Cu 3d": 0.044, "Ag 4d": 0.027}}, "ground_state": {"method": "r²SCAN", "program": "our DFT code", "energy_above_hull_meV_per_atom": 42, "magnetic_order": "none"}, "notes_on_the_results": {"notes": ["Within 1.5 eV of the Fermi level the density of states, per eV and atom and averaged over about 0.1 eV, is highest (2.23) at +1.10 eV. It stays above half of that from +0.68 to +1.43 eV. Within 1.5 eV of the Fermi level it is lowest (0.012) at −1.20 eV."]}, "run_times": {"this_property": ["Our DFT code, r²SCAN single point with density of states, 2 runs (8 atoms, 192 k-points, 1,120-point k-mesh for the density of states): 50 to 52 s each on 16 vCPUs (AMD EPYC).", "Of these, the runs added for the analysis of the shells (methods run: r²SCAN) used 13 vCPU-minutes.", "Of these, the runs added for the analysis of the Fermi level (methods run: r²SCAN) used 14 vCPU-minutes.", "A calculation may also rest on runs that weren't added for it."]}}